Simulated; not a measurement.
{"defect": "a vacancy of N", "place": "3.6 Å inside the electrode from interface 1", "stack": "amorphous HfO₂ between TiN(111) electrodes with 5.2 more O per nm²", "series": ["A vacancy of N, in a stack of amorphous HfO₂ between TiN(111) electrodes with 5.2 more O per nm², by its depth"], "model": "The clean cell has 276 atoms and an area of 116 Å², with sides of 10.8 and 10.8 Å. It repeats the electrode and the oxide with no vacuum, so it's a shorted capacitor with two interfaces, whose outer planes of metal are 18.9 Å apart. The electrode is 7 atomic planes of rock-salt TiN(111), ending in Ti. It has r²SCAN's lattice. The oxide has 6 O atoms beyond its formula for each interface. So thin a glass lies partly in layers along the electrodes. The Ti-ended electrode has taken more than the further oxygen, and has left three or four neutral O vacancies through the film, so this oxide is reduced, and most of its inner sites lie near one. The learned potential PET-MAD melted the oxide and cooled it over 19 ps to its bulk's density, with springs that kept the electrode whole and the layers from mixing. r²SCAN took one such stack, tried 56 local disturbances on it (none of the last round lowered it by over 0.06 eV), and relaxed its atoms and period. It is one model, and a real interface has many structures. A barrier comes from a straight line through the oxide's inner potentials, extended towards the metal, though in a glass they can bend. ", "method": "Plane-wave PAW DFT, with waves that fade out about a cutoff of 510 eV and end at 561, a shifted 2×2×1 k-mesh and 0.2 eV of Gaussian smearing, extrapolated to none. The meta-GGA r²SCAN relaxed all the atoms. The screened hybrid HSE06, the meta-GGA LAK and the GGA PBEsol are single points on its structures. Each functional's last run had a search for lower electronic states, and a free spin unless a note says otherwise. A hybrid gives the oxide the widest gap of these, and is the least suited to the metal. The learned potential PET-MAD relaxed 16 starts at this site. r²SCAN relaxed 1 of the resulting forms. Before r²SCAN's lowest form was chosen, another learned potential relaxed 64 distortions of the best so far, which gave no new form to try. The lattice is the clean stack's. Every formation energy includes r²SCAN's step to a 4×4×1 mesh, which is −0.03 eV. The oxide's band edges are its bulk's in the same functional, lined up by the potential at its inner atoms. A glass's lie in the tails of its bands. The cell is neutral, so any charge on the defect comes from the electrodes, whose Fermi level sets it. Every value is for this cell's 8.6 × 10¹³ defects per cm², with no correction to a lone defect. Inside the oxide that density favours smaller charges, lowers a positive defect's levels and raises a negative one's. No value has vibrations or temperature.", "known_errors": "Against 10 measured barriers for electrons, in stacks with stoichiometric interfaces, HSE06 was 1.34 eV off on average (42% of their size), mostly too low. That failed our check, as it did no better between like cases than predicting no change. Against 8 measured barriers for electrons, in stacks with oxidised interfaces, HSE06 was 0.80 eV off on average (25% of their size), mostly too low. That failed our check, as it did no better between like cases than predicting no change. A defect's shift of the barrier had the measured sign in 9 of 9 cases in HSE06, as a median over sites, though 7 of those medians were under 0.1 eV. No formation energy or size of a shift was checked. Where this model's barriers differ from a real gate's, a defect inside the oxide can take another charge there, and its energy differs by about its charge times that. In r²SCAN, doubling the cell's area (at one k-point) lowered the formation energies of charged defects inside the oxide by 0.07 to 0.21 eV in HfO₂ (four cases, averaging 3.5% of their mean size) and by 0.4 to 0.5 eV in SiO₂ (three, 23%). It moved two in amorphous Al₂O₃ by −0.1 and +0.7 eV, the second of which had rebuilt the small cell's glass, and two at an interface by up to 0.06 eV. A harder search, from other random starts, agreed within 0.02 eV in 22 of 23 sampled cases, and lowered one O vacancy in a glass by 1.4 eV (23%). Both used only PET-MAD. Further starts from another learned potential lowered 5 of 50 cases by over 0.1 eV, by a median of 0.4 eV (19%) and up to 4.8, and the method says whether this case had those. No search annealed, so a lower form can still be missed, above all in a glass.", "notes": ["In LAK, r²SCAN and PBEsol the oxide's inner atoms hold a little charge at the Fermi level, in the tails of the electrode's states or in states of their own.", "The clean oxide has filled states of its own in its gap, 0.7 and 1.3 eV under the Fermi level in r²SCAN.", "With a free spin HSE06 makes a false magnet of this electrode (0.12 μB on its average atom), so its values here have no spin.", "In HSE06, LAK, r²SCAN and PBEsol the program warned that some Bader basins are unstable, as they can be in a metal, so those atoms' charges are less sure."], "conventions": "A formation energy exchanges atoms with N₂ molecules. Edges and peaks count from the Fermi level, and the near atoms' places from the defect, with z rising through the oxide from interface 1 to 2. The barrier runs from the Fermi level to the oxide's conduction edge. The bands' shift fades towards a far electrode because the two are shorted. The barrier's shift follows that of the bands back to the nearer interface, and a positive one raises the electrode's effective work function.", "the_site_in_the_clean_stack_in_r²SCAN": [{"atom": "N46", "bonds_angstrom": ["Ti 2.12", "Ti 2.13", "Ti 2.14", "Ti 2.14", "Ti 2.15", "Ti 2.16"], "bader_charge": -1.8}], "formation_energy_eV": {"HSE06": 2.68, "LAK": 2.93, "r²SCAN": 3.06, "PBEsol": 2.8}, "electron_barrier_of_the_clean_interface_eV": {"HSE06": 0.58, "LAK": 0.39, "r²SCAN": 0.41, "PBEsol": 0.34}, "shift_of_that_barrier_eV": {"HSE06": -0.02, "LAK": -0.01, "r²SCAN": -0.01, "PBEsol": -0.01}, "agreement_of_the_functionals": {"formation_energy": "the same sign in all, with a spread of 0.38 eV, or 13% of its mean size", "shift_of_the_barrier": "within 0.02 eV of zero in all, with a spread of 0.01 eV"}, "relaxed_structure": {"r²SCAN": {"bonds_angstrom": {"Ti61": {"N77": 2.05, "N78": 2.06, "N89": 2.09, "N49": 2.11, "N60": 2.14}, "Ti45": {"N29": 2.06, "N28": 2.09, "N17": 2.1, "N58": 2.12, "N47": 2.12}, "Ti62": {"N79": 2.05, "N78": 2.11, "N90": 2.11, "N47": 2.12, "N50": 2.13}, "Ti33": {"N20": 2.04, "N16": 2.09, "N17": 2.1, "N50": 2.12, "N49": 2.13}, "Ti73": {"N86": 2.02, "N89": 2.08, "N58": 2.12, "N90": 2.13, "N57": 2.15}, "Ti44": {"N27": 2.05, "N28": 2.08, "N57": 2.11, "N60": 2.13, "N16": 2.13}}, "distances_across_the_vacancy_angstrom": {"Ti61–Ti62": {"now": 3.09, "clean": 2.97}, "Ti45–Ti33": {"now": 3.1, "clean": 2.99}, "Ti62–Ti73": {"now": 3.08, "clean": 2.99}, "Ti45–Ti44": {"now": 3.12, "clean": 3.0}, "Ti61–Ti73": {"now": 3.13, "clean": 3.01}, "Ti33–Ti44": {"now": 3.12, "clean": 3.01}}, "largest_move_of_a_host_atom_angstrom": {"within 5 Å": 0.08, "beyond": 0.06}, "near_atoms_angstrom": {"Ti62": [1.28, 1.24, 1.27], "Ti45": [-0.43, 1.74, -1.26], "Ti61": [0.45, -1.73, 1.28], "Ti73": [-1.72, 0.53, 1.27], "Ti33": [1.72, -0.5, -1.29], "Ti44": [-1.31, -1.24, -1.29], "N89": [-1.22, -1.16, 2.39], "N28": [-1.66, 0.48, -2.39], "N78": [1.64, -0.5, 2.42], "N17": [1.23, 1.19, -2.43], "N50": [2.9, 0.72, -0.01], "N60": [-0.83, -2.87, -0.01], "N57": [-2.91, -0.71, -0.02], "N16": [0.43, -1.69, -2.43], "N49": [2.08, -2.16, 0.0], "N47": [0.84, 2.88, 0.01], "N58": [-2.08, 2.18, 0.0], "N90": [-0.4, 1.68, 2.48], "N86": [-3.32, 0.98, 2.43], "N20": [3.32, -0.95, -2.46], "N79": [2.51, 2.41, 2.43], "N29": [-0.8, 3.38, -2.44], "N77": [0.83, -3.35, 2.48], "N27": [-2.53, -2.38, -2.5]}}}, "electrons": {"HSE06": {"oxide_edges_nearest_the_defect_in_the_clean_stack_eV": {"valence": -4.97, "conduction": 0.58}, "bader_charges": {"Ti61": 1.63, "Ti45": 1.58, "Ti62": 1.58, "Ti33": 1.6, "Ti73": 1.6, "Ti44": 1.61}, "their_changes_from_the_clean_stack": {"Ti61": -0.25, "Ti45": -0.28, "Ti62": -0.27, "Ti33": -0.25, "Ti73": -0.26, "Ti44": -0.21}, "shift_of_the_oxide's_bands_eV_by_distance_from_that_interface": {"4 Å": -0.02, "7 Å": -0.01, "9 Å": -0.01, "12 Å": -0.01, "15 Å": -0.01}}, "LAK": {"oxide_edges_nearest_the_defect_in_the_clean_stack_eV": {"valence": -4.19, "conduction": 0.39}, "bader_charges": {"Ti61": 1.66, "Ti45": 1.6, "Ti62": 1.55, "Ti33": 1.63, "Ti73": 1.63, "Ti44": 1.65}, "their_changes_from_the_clean_stack": {"Ti61": -0.24, "Ti45": -0.28, "Ti62": -0.32, "Ti33": -0.24, "Ti73": -0.26, "Ti44": -0.2}, "spin_on_the_near_atoms_muB": 0.0, "shift_of_the_oxide's_bands_eV_by_distance_from_that_interface": {"4 Å": -0.02, "7 Å": -0.01, "9 Å": -0.01, "12 Å": -0.01, "15 Å": -0.01}}, "r²SCAN": {"oxide_edges_nearest_the_defect_in_the_clean_stack_eV": {"valence": -4.04, "conduction": 0.41}, "bader_charges": {"Ti61": 1.59, "Ti45": 1.54, "Ti62": 1.54, "Ti33": 1.56, "Ti73": 1.57, "Ti44": 1.57}, "their_changes_from_the_clean_stack": {"Ti61": -0.24, "Ti45": -0.27, "Ti62": -0.27, "Ti33": -0.24, "Ti73": -0.25, "Ti44": -0.21}, "spin_on_the_near_atoms_muB": 0.0, "shift_of_the_oxide's_bands_eV_by_distance_from_that_interface": {"4 Å": -0.01, "7 Å": -0.01, "9 Å": -0.01, "12 Å": -0.01, "15 Å": -0.01}}, "PBEsol": {"oxide_edges_nearest_the_defect_in_the_clean_stack_eV": {"valence": -3.56, "conduction": 0.34}, "bader_charges": {"Ti61": 1.5, "Ti45": 1.46, "Ti62": 1.46, "Ti33": 1.48, "Ti73": 1.48, "Ti44": 1.48}, "their_changes_from_the_clean_stack": {"Ti61": -0.23, "Ti45": -0.25, "Ti62": -0.24, "Ti33": -0.23, "Ti73": -0.23, "Ti44": -0.21}, "spin_on_the_near_atoms_muB": 0.0, "shift_of_the_oxide's_bands_eV_by_distance_from_that_interface": {"4 Å": -0.01, "7 Å": 0.0, "9 Å": 0.0, "12 Å": -0.01, "15 Å": 0.0}}}, "run_times": ["search of the defect's forms with the learned potential PET-MAD (275 atoms): 171 s on 16 vCPUs (AMD EPYC).", "relaxation with r²SCAN, 2 runs (275 to 276 atoms): 134 to 423 s each on 16 vCPUs (AMD EPYC).", "single point with r²SCAN, 4 runs (275 to 276 atoms): 274 to 703 s each on 32 vCPUs (AMD EPYC).", "relaxations with a learned potential, and not DFT (275 atoms): 6 s on one shared H100.", "single point with HSE06, 3 runs (275 to 276 atoms): 85 to 1,919 s each on one H200.", "single point with LAK, 2 runs (275 to 276 atoms): 699 to 884 s each on 32 vCPUs (AMD EPYC).", "single point with PBEsol, 2 runs (275 to 276 atoms): 412 to 414 s each on 32 vCPUs (AMD EPYC)."]}